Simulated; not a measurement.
{"formula": "SrZn(AsO4)(OH)", "space_group": "P2_12_12_1", "property": "Raman spectrum", "method": {"name": "harmonic modes at Γ, from force constants, Born charges and Raman tensors by perturbation theory in r²SCAN, with Placzek's formula for a powder's areas at 532 nm and 300 K, off resonance", "program": "The DFT code, with our own scripts for the modes, their symmetries and their areas", "known_error": "In our tests on 40 insulators, half of 110 measured Raman lines were met within 1.4%, and nine in ten within 7%; the line of largest area was the one that is measured strongest in 8 of 10 crystals (whose spectra we took from memory), and no efficiency was set against a measured one."}, "notes": ["Strongest means of largest area. Widths aren't calculated, and a narrow line may stand taller.", "Only a few kinds of bond are examined in naming a mode's motion, so it may also stretch others.", "Stability away from Γ wasn't calculated.", "The remaining notes are on the crystal's structure and ground state.", "The gap in r²SCAN is typically 20 to 30% too narrow, by our tests."], "values": {"lines_allowed_by_symmetry": 105, "strongest_line_cm-1": 808, "strongest_line_percent_of_area": 30, "strongest_line_efficiency_1e-9_per_cm_per_sr": 150, "total_efficiency_1e-9_per_cm_per_sr": 510, "lines": [{"frequency_cm-1": 63, "symmetry": "A", "area_percent_of_strongest": 9, "kinetic_energy_and_motion": "Zn 58%, Sr 16%"}, {"frequency_cm-1": 67, "symmetry": "B3", "area_percent_of_strongest": 2, "kinetic_energy_and_motion": "Zn 74%"}, {"frequency_cm-1": 79, "symmetry": "B1", "area_percent_of_strongest": "<1", "kinetic_energy_and_motion": "Sr 53%, As 21%, O 16%"}, {"frequency_cm-1": 84, "symmetry": "A", "area_percent_of_strongest": 3, "kinetic_energy_and_motion": "Zn 35%, Sr 33%, As 16%"}, {"frequency_cm-1": 87, "symmetry": "B1", "area_percent_of_strongest": "<1", "kinetic_energy_and_motion": "Sr 38%, Zn 37%"}, {"frequency_cm-1": 90, "symmetry": "B3", "area_percent_of_strongest": 1, "kinetic_energy_and_motion": "Zn 84%"}, {"frequency_cm-1": 91, "symmetry": "B2", "area_percent_of_strongest": "<1", "kinetic_energy_and_motion": "Sr 45%, Zn 24%, O 16%"}, {"frequency_cm-1": 92, "symmetry": "A", "area_percent_of_strongest": 2, "kinetic_energy_and_motion": "Zn 83%"}, {"frequency_cm-1": 107, "symmetry": "A", "area_percent_of_strongest": "<1", "kinetic_energy_and_motion": "Sr 78%"}, {"frequency_cm-1": 113, "symmetry": "A", "area_percent_of_strongest": "<1", "kinetic_energy_and_motion": "Zn 54%, O 22%"}, {"frequency_cm-1": 116, "symmetry": "B2", "area_percent_of_strongest": "<1", "kinetic_energy_and_motion": "Sr 90%"}, {"frequency_cm-1": 116, "symmetry": "A", "area_percent_of_strongest": 1, "kinetic_energy_and_motion": "Sr 44%, O 24%, As 19%"}, {"frequency_cm-1": 119, "symmetry": "B1", "area_percent_of_strongest": "<1", "kinetic_energy_and_motion": "Zn 57%, Sr 19%"}, {"frequency_cm-1": 121, "symmetry": "B3", "area_percent_of_strongest": "<1", "kinetic_energy_and_motion": "Zn 51%, O 25%, Sr 16%"}, {"frequency_cm-1": 123, "symmetry": "B2", "area_percent_of_strongest": "<1", "kinetic_energy_and_motion": "Sr 34%, Zn 31%, O 17%"}, {"frequency_cm-1": 136, "symmetry": "A", "area_percent_of_strongest": 1, "kinetic_energy_and_motion": "O 59%, As 29%"}, {"frequency_cm-1": 136, "symmetry": "B3", "area_percent_of_strongest": "<1", "kinetic_energy_and_motion": "Sr 46%, As 30%, O 20%"}, {"frequency_cm-1": 139, "symmetry": "B2", "area_percent_of_strongest": "<1", "kinetic_energy_and_motion": "Zn 66%, O 17%"}, {"frequency_cm-1": 146, "symmetry": "B3", "area_percent_of_strongest": "<1", "kinetic_energy_and_motion": "Sr 80%"}, {"frequency_cm-1": 150, "symmetry": "B2", "area_percent_of_strongest": "<1", "kinetic_energy_and_motion": "As 33%, Sr 32%, O 28%; shifts AsO₄ groups"}, {"frequency_cm-1": 152, "symmetry": "B1", "area_percent_of_strongest": "<1", "kinetic_energy_and_motion": "As 39%, O 37%; shifts AsO₄ groups"}, {"frequency_cm-1": 157, "symmetry": "B3", "area_percent_of_strongest": "<1", "kinetic_energy_and_motion": "O 31%, As 30%, Zn 21%"}, {"frequency_cm-1": 158, "symmetry": "A", "area_percent_of_strongest": "<1", "kinetic_energy_and_motion": "Sr 36%, As 28%, O 25%"}, {"frequency_cm-1": 159, "symmetry": "B1", "area_percent_of_strongest": "<1", "kinetic_energy_and_motion": "Sr 41%, Zn 40%"}, {"frequency_cm-1": 164, "symmetry": "B2", "area_percent_of_strongest": "<1", "kinetic_energy_and_motion": "As 42%, O 29%, Zn 16%; shifts AsO₄ groups"}, {"frequency_cm-1": 170, "symmetry": "B3", "area_percent_of_strongest": "<1", "kinetic_energy_and_motion": "Sr 49%, O 33%, As 15%"}, {"frequency_cm-1": 176, "symmetry": "B1", "area_percent_of_strongest": "<1", "kinetic_energy_and_motion": "O 35%, Sr 28%, As 26%"}, {"frequency_cm-1": 176, "symmetry": "A", "area_percent_of_strongest": 1, "kinetic_energy_and_motion": "Sr 51%, O 25%, As 23%"}, {"frequency_cm-1": 181, "symmetry": "B3", "area_percent_of_strongest": "<1", "kinetic_energy_and_motion": "O 38%, As 29%, Sr 28%"}, {"frequency_cm-1": 182, "symmetry": "B1", "area_percent_of_strongest": "<1", "kinetic_energy_and_motion": "O 33%, Sr 33%, As 26%"}, {"frequency_cm-1": 187, "symmetry": "B2", "area_percent_of_strongest": 2, "kinetic_energy_and_motion": "O 54%, Sr 25%"}, {"frequency_cm-1": 191, "symmetry": "A", "area_percent_of_strongest": 3, "kinetic_energy_and_motion": "O 73%, As 23%; turns AsO₄ groups"}, {"frequency_cm-1": 195, "symmetry": "B3", "area_percent_of_strongest": 2, "kinetic_energy_and_motion": "O 80%; turns AsO₄ groups"}, {"frequency_cm-1": 196, "symmetry": "B1", "area_percent_of_strongest": "<1", "kinetic_energy_and_motion": "O 78%; turns AsO₄ groups"}, {"frequency_cm-1": 207, "symmetry": "B2", "area_percent_of_strongest": "<1", "kinetic_energy_and_motion": "O 52%, Zn 25%"}, {"frequency_cm-1": 215, "symmetry": "B2", "area_percent_of_strongest": "<1", "kinetic_energy_and_motion": "O 58%, Zn 35%"}, {"frequency_cm-1": 219, "symmetry": "B3", "area_percent_of_strongest": "<1", "kinetic_energy_and_motion": "O 77%; turns AsO₄ groups"}, {"frequency_cm-1": 223, "symmetry": "B1", "area_percent_of_strongest": "<1", "kinetic_energy_and_motion": "Zn 50%, Sr 27%, O 20%"}, {"frequency_cm-1": 228, "symmetry": "B2", "area_percent_of_strongest": "<1", "kinetic_energy_and_motion": "O 78%; turns AsO₄ groups"}, {"frequency_cm-1": 230, "symmetry": "B1", "area_percent_of_strongest": "<1", "kinetic_energy_and_motion": "O 94%; turns AsO₄ groups"}, {"frequency_cm-1": 232, "symmetry": "A", "area_percent_of_strongest": "<1", "kinetic_energy_and_motion": "O 91%; turns AsO₄ groups"}, {"frequency_cm-1": 258, "symmetry": "B2", "area_percent_of_strongest": "<1", "kinetic_energy_and_motion": "O 84%; turns AsO₄ groups"}, {"frequency_cm-1": 262, "symmetry": "A", "area_percent_of_strongest": 1, "kinetic_energy_and_motion": "O 92%; turns AsO₄ groups"}, {"frequency_cm-1": 263, "symmetry": "B1", "area_percent_of_strongest": "<1", "kinetic_energy_and_motion": "O 90%; turns AsO₄ groups"}, {"frequency_cm-1": 281, "symmetry": "B3", "area_percent_of_strongest": "<1", "kinetic_energy_and_motion": "O 97%; turns AsO₄ groups"}, {"frequency_cm-1": 312, "symmetry": "A", "area_percent_of_strongest": 13, "kinetic_energy_and_motion": "O 93%"}, {"frequency_cm-1": 321, "symmetry": "B2", "area_percent_of_strongest": "<1", "kinetic_energy_and_motion": "O 84%; shifts OH groups"}, {"frequency_cm-1": 325, "symmetry": "B1", "area_percent_of_strongest": 7, "kinetic_energy_and_motion": "O 95%; bends AsO₄ groups"}, {"frequency_cm-1": 326, "symmetry": "B3", "area_percent_of_strongest": "<1", "kinetic_energy_and_motion": "O 91%"}, {"frequency_cm-1": 333, "symmetry": "B3", "area_percent_of_strongest": "<1", "kinetic_energy_and_motion": "O 91%; bends AsO₄ groups"}, {"frequency_cm-1": 341, "symmetry": "A", "area_percent_of_strongest": 7, "kinetic_energy_and_motion": "O 90%; bends AsO₄ groups"}, {"frequency_cm-1": 347, "symmetry": "B2", "area_percent_of_strongest": "<1", "kinetic_energy_and_motion": "O 95%; bends AsO₄ groups"}, {"frequency_cm-1": 353, "symmetry": "A", "area_percent_of_strongest": 1, "kinetic_energy_and_motion": "O 88%; bends AsO₄ groups"}, {"frequency_cm-1": 355, "symmetry": "B1", "area_percent_of_strongest": 5, "kinetic_energy_and_motion": "O 89%; bends AsO₄ groups"}, {"frequency_cm-1": 357, "symmetry": "B2", "area_percent_of_strongest": 3, "kinetic_energy_and_motion": "O 79%, As 19%; bends AsO₄ groups"}, {"frequency_cm-1": 373, "symmetry": "B3", "area_percent_of_strongest": "<1", "kinetic_energy_and_motion": "O 91%; bends AsO₄ groups"}, {"frequency_cm-1": 377, "symmetry": "A", "area_percent_of_strongest": 2, "kinetic_energy_and_motion": "O 92%; bends AsO₄ groups"}, {"frequency_cm-1": 378, "symmetry": "B1", "area_percent_of_strongest": 1, "kinetic_energy_and_motion": "O 83%; bends AsO₄ groups"}, {"frequency_cm-1": 383, "symmetry": "B2", "area_percent_of_strongest": "<1", "kinetic_energy_and_motion": "O 91%; bends AsO₄ groups"}, {"frequency_cm-1": 392, "symmetry": "B1", "area_percent_of_strongest": "<1", "kinetic_energy_and_motion": "O 83%; bends AsO₄ groups"}, {"frequency_cm-1": 403, "symmetry": "B2", "area_percent_of_strongest": 3, "kinetic_energy_and_motion": "O 86%; bends AsO₄ groups"}, {"frequency_cm-1": 405, "symmetry": "B3", "area_percent_of_strongest": "<1", "kinetic_energy_and_motion": "O 90%; shifts OH groups"}, {"frequency_cm-1": 407, "symmetry": "A", "area_percent_of_strongest": 13, "kinetic_energy_and_motion": "O 83%; bends AsO₄ groups"}, {"frequency_cm-1": 411, "symmetry": "B1", "area_percent_of_strongest": "<1", "kinetic_energy_and_motion": "O 81%, As 17%; bends AsO₄ groups"}, {"frequency_cm-1": 415, "symmetry": "B3", "area_percent_of_strongest": "<1", "kinetic_energy_and_motion": "O 82%; bends AsO₄ groups"}, {"frequency_cm-1": 415, "symmetry": "A", "area_percent_of_strongest": "<1", "kinetic_energy_and_motion": "O 83%; bends AsO₄ groups"}, {"frequency_cm-1": 435, "symmetry": "B3", "area_percent_of_strongest": "<1", "kinetic_energy_and_motion": "O 89%; bends AsO₄ groups"}, {"frequency_cm-1": 440, "symmetry": "B2", "area_percent_of_strongest": "<1", "kinetic_energy_and_motion": "O 83%; bends AsO₄ groups"}, {"frequency_cm-1": 443, "symmetry": "A", "area_percent_of_strongest": 7, "kinetic_energy_and_motion": "O 85%; bends AsO₄ groups"}, {"frequency_cm-1": 449, "symmetry": "B3", "area_percent_of_strongest": 2, "kinetic_energy_and_motion": "O 84%; bends AsO₄ groups"}, {"frequency_cm-1": 452, "symmetry": "B1", "area_percent_of_strongest": "<1", "kinetic_energy_and_motion": "O 82%; bends AsO₄ groups"}, {"frequency_cm-1": 469, "symmetry": "B1", "area_percent_of_strongest": "<1", "kinetic_energy_and_motion": "O 90%; shifts OH groups"}, {"frequency_cm-1": 479, "symmetry": "B2", "area_percent_of_strongest": "<1", "kinetic_energy_and_motion": "O 89%; shifts OH groups"}, {"frequency_cm-1": 505, "symmetry": "B2", "area_percent_of_strongest": "<1", "kinetic_energy_and_motion": "O 71%, Zn 26%; shifts OH groups"}, {"frequency_cm-1": 506, "symmetry": "B1", "area_percent_of_strongest": "<1", "kinetic_energy_and_motion": "O 74%, Zn 24%; shifts OH groups"}, {"frequency_cm-1": 517, "symmetry": "A", "area_percent_of_strongest": "<1", "kinetic_energy_and_motion": "O 77%, Zn 19%; shifts OH groups"}, {"frequency_cm-1": 518, "symmetry": "B3", "area_percent_of_strongest": "<1", "kinetic_energy_and_motion": "O 78%, Zn 18%; shifts OH groups"}, {"frequency_cm-1": 750, "symmetry": "A", "area_percent_of_strongest": 6, "kinetic_energy_and_motion": "O 82%, As 18%; stretches As–O antisymmetrically"}, {"frequency_cm-1": 754, "symmetry": "B2", "area_percent_of_strongest": "<1", "kinetic_energy_and_motion": "O 84%, As 16%; stretches As–O antisymmetrically"}, {"frequency_cm-1": 757, "symmetry": "B1", "area_percent_of_strongest": "<1", "kinetic_energy_and_motion": "O 79%, As 20%; stretches As–O antisymmetrically"}, {"frequency_cm-1": 772, "symmetry": "B3", "area_percent_of_strongest": 10, "kinetic_energy_and_motion": "O 80%, As 19%; stretches As–O antisymmetrically"}, {"frequency_cm-1": 773, "symmetry": "A", "area_percent_of_strongest": 2, "kinetic_energy_and_motion": "O 78%, As 20%; stretches As–O antisymmetrically"}, {"frequency_cm-1": 777, "symmetry": "B3", "area_percent_of_strongest": 5, "kinetic_energy_and_motion": "O 84%; stretches As–O"}, {"frequency_cm-1": 782, "symmetry": "B1", "area_percent_of_strongest": 1, "kinetic_energy_and_motion": "O 88%; stretches As–O"}, {"frequency_cm-1": 783, "symmetry": "B2", "area_percent_of_strongest": 6, "kinetic_energy_and_motion": "O 82%, As 17%; stretches As–O antisymmetrically"}, {"frequency_cm-1": 783, "symmetry": "B1", "area_percent_of_strongest": 1, "kinetic_energy_and_motion": "O 81%, As 18%; stretches As–O antisymmetrically"}, {"frequency_cm-1": 788, "symmetry": "B2", "area_percent_of_strongest": "<1", "kinetic_energy_and_motion": "O 77%, As 15%; stretches As–O antisymmetrically"}, {"frequency_cm-1": 789, "symmetry": "A", "area_percent_of_strongest": 36, "kinetic_energy_and_motion": "O 86%; stretches As–O"}, {"frequency_cm-1": 805, "symmetry": "B3", "area_percent_of_strongest": "<1", "kinetic_energy_and_motion": "O 91%; stretches As–O"}, {"frequency_cm-1": 808, "symmetry": "A", "area_percent_of_strongest": 100, "kinetic_energy_and_motion": "O 92%; stretches As–O"}, {"frequency_cm-1": 813, "symmetry": "B2", "area_percent_of_strongest": "<1", "kinetic_energy_and_motion": "O 90%; stretches As–O"}, {"frequency_cm-1": 820, "symmetry": "B1", "area_percent_of_strongest": "<1", "kinetic_energy_and_motion": "O 88%; stretches As–O"}, {"frequency_cm-1": 840, "symmetry": "B3", "area_percent_of_strongest": "<1", "kinetic_energy_and_motion": "O 77%, As 20%; stretches As–O antisymmetrically"}, {"frequency_cm-1": 882, "symmetry": "A", "area_percent_of_strongest": "<1", "kinetic_energy_and_motion": "H 92%; turns OH groups"}, {"frequency_cm-1": 886, "symmetry": "B1", "area_percent_of_strongest": "<1", "kinetic_energy_and_motion": "H 93%; turns OH groups"}, {"frequency_cm-1": 897, "symmetry": "B3", "area_percent_of_strongest": "<1", "kinetic_energy_and_motion": "H 91%; turns OH groups"}, {"frequency_cm-1": 905, "symmetry": "B2", "area_percent_of_strongest": "<1", "kinetic_energy_and_motion": "H 83%; turns OH groups"}, {"frequency_cm-1": 987, "symmetry": "B2", "area_percent_of_strongest": "<1", "kinetic_energy_and_motion": "H 95%; turns OH groups"}, {"frequency_cm-1": 988, "symmetry": "B1", "area_percent_of_strongest": "<1", "kinetic_energy_and_motion": "H 95%; turns OH groups"}, {"frequency_cm-1": 991, "symmetry": "B3", "area_percent_of_strongest": "<1", "kinetic_energy_and_motion": "H 94%; turns OH groups"}, {"frequency_cm-1": 996, "symmetry": "A", "area_percent_of_strongest": "<1", "kinetic_energy_and_motion": "H 94%; turns OH groups"}, {"frequency_cm-1": 3487, "symmetry": "B1", "area_percent_of_strongest": "<1", "kinetic_energy_and_motion": "H 94%; stretches O–H"}, {"frequency_cm-1": 3490, "symmetry": "A", "area_percent_of_strongest": 44, "kinetic_energy_and_motion": "H 94%; stretches O–H"}, {"frequency_cm-1": 3490, "symmetry": "B2", "area_percent_of_strongest": "<1", "kinetic_energy_and_motion": "H 94%; stretches O–H"}, {"frequency_cm-1": 3494, "symmetry": "B3", "area_percent_of_strongest": 8, "kinetic_energy_and_motion": "H 94%; stretches O–H"}], "optical_modes_by_where_symmetry_allows_them": {"Raman": "27A", "Raman and infrared": "26B1 + 26B2 + 26B3"}, "mean_electronic_permittivity": 3.19}, "structure": {"cell": {"a": 6.035, "b": 7.656, "c": 9.276}, "sites": [["Sr", "4a", 0.0278, 0.1341, 0.1687], ["Zn", "4a", 0.2345, 0.268, 0.5094], ["H", "4a", 0.0144, 0.0031, 0.4917], ["As", "4a", 0.0136, 0.6217, 0.6841], ["O", "4a", 0.005, 0.1115, 0.4365], ["O", "4a", 0.0096, 0.9462, 0.9293], ["O", "4a", 0.0671, 0.7917, 0.5728], ["O", "4a", 0.2288, 0.1457, 0.725], ["O", "4a", 0.2392, 0.6078, 0.7931]], "relaxed_in": "r²SCAN", "starting_structure": "a calculated one from the Materials Project"}, "ground_state": {"method": "r²SCAN", "program": "dft", "energy_above_hull_meV_per_atom": 0, "magnetic_order": "none"}, "notes_on_the_results": {"notes": ["In the vibration at 808 cm⁻¹, with the largest move of an atom taken as 0.1 Å, the first-order changes of length include +0.01 to +0.11 Å for As–O (1.69 to 1.71 Å long), −0.03 to 0.00 Å for Zn–O (1.94 to 2.23 Å long, and changing most at 2.23) and −0.03 to 0.00 Å for Sr–O (2.49 to 2.69 Å long, and changing most at 2.57).", "For the three strongest lines, the sites with at least 15% of the kinetic energy are: O3 (67%) and O5 (16%) in the A line at 808 cm⁻¹; H (94%) in the A line at 3490 cm⁻¹; O4 (40%), O5 (19%) and O2 (17%) in the A line at 789 cm⁻¹. An element's sites are numbered in the structure's order.", "Polar modes are given at their transverse frequencies, with only the Raman area that is scattered within about 15 cm⁻¹ of those. Their longitudinal and oblique waves scatter at other frequencies, up to 3514 cm⁻¹, and are left out of the lines, the total and the shares."]}, "run_times": {"this_property": ["r²SCAN DFPT Γ-point phonons, permittivity and Born charges with their ground state (36 atoms, 24 k-points, further k-points of its own for the field's response): 3.8 min on 16 vCPUs (Intel Xeon).", "r²SCAN DFPT Raman tensors and χ⁽²⁾ with their ground state (36 atoms, 12 k-points, 60-point k-mesh for the density and further k-points of its own for the field's response): 3.8 min on 16 vCPUs (Intel Xeon).", "Together these used 2.0 vCPU-hours."]}}